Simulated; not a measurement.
{"formula": "CaZr4N5", "space_group": "Immm", "property": "electric field gradients and quadrupole couplings", "method": {"name": "r²SCAN", "program": "dft", "known_error": "In our tests on 74 crystals, 83 quadrupole couplings of various elements lay typically 10% from the measured ones, and within 25% four times in five, though small ones can be far off."}, "notes": ["The gradients are for atoms at rest. Vzz is the tensor's principal value of largest size. A coupling is the size of eQVzz/h, for the isotope's tabulated quadrupole moment Q (Stone, IAEA, INDC(NDS)-0833, 2021). A site's number counts its element's sites in the structure's order."], "caution": "Some of these results are doubtful; see the notes after them.", "structure": {"cell": {"a": 3.261, "b": 4.625, "c": 16.429}, "sites": [["Ca", "2a", 0, 0, 0], ["Zr", "4i", 0, 0, 0.2015], ["Zr", "4i", 0, 0, 0.4004], ["N", "2d", 0.5, 0, 0.5], ["N", "4j", 0.5, 0, 0.1081], ["N", "4j", 0.5, 0, 0.3009]], "relaxed_in": "r²SCAN", "starting_structure": "a calculated one from the Alexandria database"}, "values": {"sites": {"Ca": {"Vzz_1e21_V_per_m2": -3.07, "asymmetry": 0.52, "isotope": "43Ca", "quadrupole_coupling_size_MHz": 3.03, "highest_NQR_line_MHz": 0.632}, "Zr1": {"Vzz_1e21_V_per_m2": 3.65, "asymmetry": 0.24, "isotope": "91Zr", "quadrupole_coupling_size_MHz": 15.5, "highest_NQR_line_MHz": 4.61}, "Zr2": {"Vzz_1e21_V_per_m2": 0.58, "asymmetry": 0.11, "isotope": "91Zr", "quadrupole_coupling_size_MHz": 2.49, "highest_NQR_line_MHz": 0.745}, "N1": {"Vzz_1e21_V_per_m2": -1.4, "asymmetry": 0.13, "Vzz_axis": "along b (towards a neighbouring Ca)", "isotope": "14N", "quadrupole_coupling_size_MHz": 0.692, "highest_NQR_line_MHz": 0.541}, "N2": {"Vzz_1e21_V_per_m2": 0.62, "asymmetry": 0.1, "Vzz_axis": "along b (towards a neighbouring Zr)", "isotope": "14N", "quadrupole_coupling_size_MHz": 0.306, "highest_NQR_line_MHz": 0.237}, "N3": {"Vzz_1e21_V_per_m2": 0.4, "asymmetry": 0.66, "Vzz_axis": "along b (towards a neighbouring Zr)", "isotope": "14N", "quadrupole_coupling_size_MHz": 0.197, "highest_NQR_line_MHz": 0.18}}}, "ground_state": {"method": "r²SCAN", "program": "dft", "energy_above_hull_meV_per_atom": 29, "magnetic_order": "none"}, "notes_on_the_results": {"notes": ["At N3, a coarser mesh of k-points changes the gradient by 7%.", "By Löwdin's projections, N1's p orbital along the axis of Vzz holds 1.45 electrons, and the two across it 1.41 each on average; N2's p orbital along the axis of Vzz holds 1.41 electrons, and the two across it 1.43 each on average; N3's p orbital along the axis of Vzz holds 1.41 electrons, and the two across it 1.43 each on average. These counts move charge from anions to cations, so they compare only between sites with like neighbours, and to about 0.03 electron. In our tests an imbalance of under 0.2 electron followed the gradient poorly.", "At Ca, Zr1 and Zr2, a coarser mesh of k-points may change the gradient by up to a quarter, or by 0.04 × 10²¹ V/m² where it is small."]}, "run_times": {"this_property": ["r²SCAN single point with electric field gradients, 2 runs (10 atoms): 10 s (1,620 k-points) and 18 s (3,125 k-points) on 16 vCPUs (AMD EPYC).", "r²SCAN single point (10 atoms, 675 k-points): 28 s on 4 vCPUs (AMD EPYC).", "Together these used 9.3 vCPU-minutes."]}}